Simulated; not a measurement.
{"formula": "LiSr2PuSe4", "space_group": "P2/m", "property": "effective masses", "method": {"name": "r²SCAN+rVV10 without spin–orbit coupling or phonons, as the bare bands' conductivity masses, averaged over each edge's carriers at 300 K", "program": "The DFT code and BoltzTraP2 26.3.1", "known_error": "We have no test on magnets or on bands as narrow as its electrons', whose masses depend strongly on the functional, and whose real carriers often hop as small polarons."}, "notes": ["A carrier's mass is the harmonic mean over directions.", "The distance to the next band is the least at one k-point, among the states within 0.1 eV of the edge.", "The moments are held in their order, which a real crystal may have lost at 300 K. Another order, even of nearly the same energy, can halve or double a heavy mass.", "Values are capped at 50 mₑ. A heavier mass is only rough, and the interpolation's noise can make it far too light.", "In reality an actinide's 5f bands are much changed by spin–orbit coupling and by correlation, which are left out, so the figures for any edge that is made of them are only a rough guide.", "The remaining notes are on the crystal's structure and ground state.", "A partly filled 5f shell has several states in r²SCAN, and a calculation can end in one that is up to 0.1 eV per atom above the lowest, with another gap and another ranking of the magnetic orders.", "r²SCAN puts the filled 5f levels of plutonium too high and the empty ones too low, so the real gap may be much wider than r²SCAN's.", "r²SCAN+rVV10 can choose the wrong magnetic order, or give one to a crystal that really has none."], "caution": "Some of these results are doubtful; see the notes after them.", "structure": {"cell": {"a": 7.318, "b": 4.31, "c": 7.351, "beta": 109.02}, "sites": [["Li", "1a", 0, 0, 0], ["Sr", "1f", 0, 0.5, 0.5], ["Sr", "1g", 0.5, 0, 0.5], ["Pu", "1e", 0.5, 0.5, 0], ["Se", "2m", 0.2547, 0, 0.7693], ["Se", "2n", 0.2479, 0.5, 0.2337]], "relaxed_in": "r²SCAN+rVV10", "starting_structure": "a calculated one from the Alexandria database"}, "values": {"electron_mass_mₑ": 13, "electron_masses_by_direction_mₑ": {"along b": 4.5, "along c": "over 50", "normal to the bc plane": "over 50"}, "electron_density_of_states_mass_mₑ": 9.7, "effective_density_of_conduction_states_at_300_K_per_cm3": 7.6e+20, "distance_to_the_next_conduction_band_of_its_spin_eV": 0.23, "hole_mass_mₑ": 2.8, "hole_masses_by_direction_mₑ": {"along b": 1.2, "along c": 4.2, "normal to the bc plane": "over 50"}, "hole_density_of_states_mass_mₑ": 3.0, "effective_density_of_valence_states_at_300_K_per_cm3": 1.3e+20, "distance_to_the_next_valence_band_of_its_spin_eV": 0.0}, "ground_state": {"method": "r²SCAN+rVV10", "program": "dft", "energy_above_hull_meV_per_atom": 54, "magnetic_order": "antiferromagnetic", "kind_of_order_is_decided_in_this_method": false}, "notes_on_the_results": {"notes": ["Electrons: 4.46 mₑ along b, 110 along c and 3700 normal to the bc plane, with a harmonic mean of 12.9. Their density-of-states mass, with all bands and valleys, is 9.74 mₑ. At the edge's own wavevector, the next band of its spin lies 0.23 eV higher. Among the states within 0.1 eV of the edge, that vertical distance is no smaller.", "Holes: 1.20 mₑ along b, 4.18 along c and 140 normal to the bc plane, with a harmonic mean of 2.79. Their density-of-states mass, with all bands and valleys, is 3.04 mₑ. At the edge's own wavevector, the next band of its spin lies 0.16 eV lower. Among the states within 0.1 eV of the edge, that vertical distance falls to zero.", "HSE06 puts a band edge in another valley, so the masses may differ from these.", "The gap of these bands, 0.74 eV, is well under HSE06's, 1.88, so their edges may be other states than the real ones, or have other shapes.", "The magnetic cell is twice as large as the crystal's primitive cell. That folds the bands, so the next band can be the same one, brought from another wavevector.", "The remaining notes are on the crystal's structure and ground state.", "The ground state's moments on plutonium are the spins alone, without the orbital moments that spin–orbit coupling brings. The real moments on plutonium, and their order, may be quite different, or they may vanish.", "The magnetic order is undecided, since the lowest states are too close to rank with confidence."]}, "run_times": {"this_property": ["r²SCAN+rVV10 single point with band energies, 5 runs (16 atoms, 100 k-points, spin-polarised): from 93 s (bands at 39 k-points) to 4.9 min (bands at 320 k-points) on 16 vCPUs (Intel Xeon), summing to 16 min.", "BoltzTraP2, band interpolation and Boltzmann transport (16 atoms, 14 bands, 483 irreducible k-points): 5 s on 4 vCPUs (Intel Xeon).", "Together these used 4.2 vCPU-hours."]}}